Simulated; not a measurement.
{"formula": "Ba2CaCuSb2F14", "space_group": "C2/c", "property": "orbital make-up of the electronic states", "method": {"name": "r²SCAN+U (U = 3 eV on Cu), with Löwdin's projections of the states", "program": "our DFT code", "known_error": "In our tests on eleven compounds of Cr to Ni, VASP's U, which acts on other orbitals than our DFT code's, gave the d states 1 to 9 points more of the valence edge, in one made the lowest empty state another band's, and moved the d states' centre up by up to 0.4 eV and the anion's p down by up to 0.6 in the five where those were compared, while another choice of orbitals often changes a share by 10 to 60% of itself."}, "notes": ["Our DFT code projects the states on free atoms' orbitals, made orthogonal by Löwdin's method, and our own script averages over energy, so counts and shares are approximate.", "A shell's centre is the mean energy of the middle 80% of its filled states, over all its element's atoms, and its marks are the means around their 10% and 90% points. Its count includes its share of the bonds, so a formally empty shell has one too.", "What a shell has below the lowest energy that is counted, as in the 2s bands of N, O and F, is left out, so its count can be short.", "Energies are from the valence-band top, and states are counted down to −12 eV, or −17 for Ba 5p and Sb 5s. A shell may have gaps between its marks, so its centre is a mean and needn't be a level. Weight in a distant band can pull a mark far out, and the centre too.", "The U lowers the filled states of the shell that it acts on and raises the empty ones, so these figures depend on its size.", "The shares of the highest filled and the lowest empty state are means over any states that are degenerate with them. Those within 0.3 eV can differ, since a flatter band nearby can outweigh that state.", "The rest of the states lies in shells that aren't named, such as most elements' outer s, or in no orbital, as between the atoms. Most metals' empty p shells aren't projected on, so their neighbours' counts and shares take in part of that weight.", "The empty d shells of Ba and Ca are projected on for the shares, and not for the counts.", "The d shells of Ba and Ca are wide enough to take in part of the neighbours' states, so their weight in the filled states can be too high.", "These states are calculated without spin–orbit coupling, which would split Ba 5p and Sb 5p.", "The remaining notes are on the crystal's structure and ground state.", "In our tests on five chlorides and bromides, the gap in r²SCAN with a U was up to 1.5 eV too narrow. We have tested no fluoride, whose gap may be several eV too narrow.", "r²SCAN+U can choose the wrong magnetic order, or give one to a crystal that really has none."], "caution": "The crystal's structure or ground state is in some doubt; see the notes after the results.", "structure": {"cell": {"a": 14.21, "b": 5.315, "c": 16.442, "beta": 92.94}, "sites": [["Ba", "8f", 0.1721, 0.4232, 0.1199], ["Ca", "4e", 0, 0.9539, 0.25], ["Cu", "4a", 0, 0, 0], ["Sb", "8f", 0.1217, 0.4607, 0.3748], ["F", "8f", 0.0096, 0.3878, 0.6678], ["F", "8f", 0.0244, 0.1036, 0.113], ["F", "8f", 0.0718, 0.2909, 0.5194], ["F", "8f", 0.1189, 0.2452, 0.2615], ["F", "8f", 0.1531, 0.2335, 0.9554], ["F", "8f", 0.1549, 0.2663, 0.7954], ["F", "8f", 0.2294, 0.0781, 0.626]], "relaxed_in": "r²SCAN+U (U = 3 eV on Cu)", "starting_structure": "a calculated one from the Materials Project"}, "values": {"filled_shells": {"Ba 5p": {"electrons_per_atom": 6.0, "centre_eV": -10.64, "lower_mark_eV": -10.7, "upper_mark_eV": -9.6}, "Cu 3d": {"electrons_per_atom": 9.1, "centre_eV": -3.4, "lower_mark_eV": -5.6, "upper_mark_eV": -1.6}, "Sb 5s": {"electrons_per_atom": 1.7, "centre_eV": -5.25, "lower_mark_eV": -8.5, "upper_mark_eV": -0.1}, "Sb 5p": {"electrons_per_atom": 1.1, "centre_eV": -4.6, "lower_mark_eV": -5.5, "upper_mark_eV": -0.8}, "F 2p": {"electrons_per_atom": 5.7, "centre_eV": -3.56, "lower_mark_eV": -5.3, "upper_mark_eV": -2.1}}, "shares_within_0.3_eV_of_the_valence_band_top_percent": {"F 2p": 56, "Sb 5s": 32, "Sb 5p": 8, "Cu 3d": 1, "Ba 5d": 1, "the rest": 3}, "shares_within_0.3_eV_of_the_conduction_band_bottom_percent": {"Cu 3d": 75, "F 2p": 19, "Ba 5d": 1, "the rest": 4}, "shares_of_the_highest_filled_state_percent": {"F 2p": 56, "Sb 5s": 32, "Sb 5p": 7, "Cu 3d": 2, "Ba 5d": 1, "the rest": 2}, "shares_of_the_lowest_empty_state_percent": {"Cu 3d": 75, "F 2p": 19, "Sb 5p": 1, "Ba 5d": 1, "the rest": 4}, "other_spins_edge_below_the_valence_band_top_eV": 0.0, "other_spins_edge_above_the_conduction_band_bottom_eV": 2.5, "top_and_bottom_have_opposite_spins": false}, "ground_state": {"method": "r²SCAN+U", "program": "our DFT code", "energy_above_hull_meV_per_atom": 68, "magnetic_order": "ferromagnetic", "kind_of_order_is_decided_in_this_method": false}, "notes_on_the_results": {"notes": ["The highest energy at which Ba 5p holds most of the states is −10.45 eV, and the next band begins 1.85 eV above that.", "The remaining notes are on the crystal's structure and ground state.", "The crystal's relaxation moved far from the starting structure.", "The magnetic order is undecided, since the lowest states are too close to rank with confidence.", "The electrons with a U may settle in several states, and this is the lowest that a search found in this cell."]}, "run_times": {"this_property": ["Our DFT code, r²SCAN+U single point with density of states, 2 runs (40 atoms, 75 k-points, 484-point k-mesh for the density of states, spin-polarised): 6.5 to 8.2 min each on 16 vCPUs (AMD EPYC).", "Of these, the runs added for the analysis of the shells (methods run: r²SCAN+U) used 1.7 vCPU-hours.", "Of these, the runs added for the analysis of the band edges (methods run: r²SCAN+U) used 2.2 vCPU-hours.", "A calculation may also rest on runs that weren't added for it."]}}